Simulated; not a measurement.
{"formula": "Sb2Se3", "space_group": "Pnma", "property": "point defect", "of": {"defect": "Se vacancy", "site": ["Se", "4c", 0.2104, 0.25, 0.306]}, "method": {"name": "HSE06 supercell at one k-point, with the atoms relaxed from where r²SCAN+rVV10 left them after a search in PBEsol, and corrected for its size, with r²SCAN+rVV10's changes of energy in a larger supercell of 120 atoms", "program": "VASP 6.6.1, with our DFT code for the band gap and the permittivities, and pydefect 0.10.1 for the correction", "known_error": "Seven anion vacancies' levels were 0.5 eV from measured ones on average; those tests had no larger supercell and no relaxation in the hybrid."}, "notes": ["An element's sites are numbered in the order in which the structure lists them.", "The remaining notes are on the crystal's structure and ground state.", "Without spin–orbit coupling, a narrow gap in r²SCAN+rVV10 of a compound of Sb, Te, Hg or Tl can be too wide as well as too narrow."], "caution": "Some of these results are doubtful; see the notes after them.", "values": {"host_band_gap_eV": 1.45, "stable_charges": [2, 0], "further_charges_may_be_stable": true, "transition_levels": [{"charges": "+2/0", "above_valence_band_eV": 1.02, "below_conduction_band_eV": 0.42}]}, "structure": {"cell": {"a": 12.011, "b": 3.989, "c": 11.603}, "sites": [["Sb", "4c", 0.0302, 0.25, 0.1709], ["Sb", "4c", 0.3552, 0.25, 0.9615], ["Se", "4c", 0.0531, 0.25, 0.6287], ["Se", "4c", 0.2104, 0.25, 0.306], ["Se", "4c", 0.3721, 0.25, 0.5542]], "relaxed_in": "r²SCAN+rVV10", "starting_structure": "a measured one from the Crystallography Open Database"}, "ground_state": {"method": "r²SCAN+rVV10", "program": "our DFT code", "energy_above_hull_meV_per_atom": 0, "magnetic_order": "none"}, "notes_on_the_results": {"notes": ["Charges from +2 to 0 were calculated, in a supercell of 60 atoms whose images lie 11.6 Å apart. There, at one mean-value k-point, away from Γ, VASP relaxed 28 defect structures with PBEsol, and then, with r²SCAN+rVV10, the best at each charge that the defect held. A relaxation stops, often at its first step in the second functional, once it is predicted to gain under 4 meV more in the first or 8 meV in the second, and that gain is counted. One that runs out of steps may have up to 50 meV left. The size correction (after Kumagai and Oba) uses a static permittivity of 13 to 111 by axis. Each of three sites of Se had its own search through the charges. The numbers here are for the site Se2, on which the defect costs least in r²SCAN+rVV10, to within 0.1 eV, in mid-gap.", "VASP then relaxed the perfect cell and two of the defect's structures in HSE06, on the same lattice but without dispersion forces. The perfect cell's atoms moved by up to 0.05 Å, which gained 0.25 eV, and the defect's structures were given the same moves beforehand. The valence-band top is the perfect cell's highest level, moved by r²SCAN's step from its k-point to the true top. The gap of 1.45 eV is HSE06's by our DFT code on r²SCAN's structure, plus the 0.04 eV by which relaxing widened it at the cell's k-point. These values leave out spin–orbit coupling, which narrows the ground state's gap by 0.08 eV.", "With r²SCAN+rVV10, VASP also relaxed the states that are stable or nearly so in a larger supercell, of 120 atoms whose images lie 16.7 Å apart, and corrected them likewise. That changed their energies by +0.01 eV at +2 and +0.01 eV at 0. HSE06 wasn't run in that cell, and its energies at those charges are given the same changes.", "As the Fermi level rises through the gap, the defect's charge seems to go from +2 to 0. (+2/0) lies 1.02 eV above the valence-band top and 0.42 eV below the conduction-band bottom. It takes more than one electron at once (negative U), and there the charge +1 lies 0.42 eV higher by a hydrogen-like estimate.", "Counting from the valence-band top, the study from r²SCAN+rVV10's energies, in HSE06's gap of 1.41 eV on r²SCAN's structure, has (+2/0) at 0.90 eV.", "At a charge of +2, its 3 nearest Sb (at first 2.63 to 2.79 Å away) move by 0.2 to 0.7 Å outwards. At a charge of 0, its 3 nearest Sb (at first 2.63 to 2.79 Å away) move by up to 0.3 Å outwards and 0.6 Å inwards.", "The defect's own relaxation in HSE06 gained 0.04 eV at +2 and 0.03 eV at 0.", "No run was made at a negative charge, since the search stops where PBEsol shows no level of the defect's own for more electrons, so such a state isn't ruled out.", "The levels on the other sites are only for information, and are from r²SCAN+rVV10's energies in the first supercell, counted from HSE06's valence-band top. On Se3 it costs 0.15 eV more in mid-gap, and has (+2/−2) at 0.91 eV. On Se1 it costs 0.39 eV more in mid-gap, and has (+2/0) at 0.64 eV. Another site is within 0.1 eV of the cheapest somewhere in the gap, and its donor and acceptor levels may differ from the reported site's by over 0.25 eV, so the real crystal may have both sites' levels.", "The study in r²SCAN has these doubts, which the hybrid hasn't tested. With the Fermi level at the conduction-band bottom, Sb on Se's site and a distant vacancy of Sb together cost 2.1 eV less, so there this vacancy may turn into such a pair. A separate search, for the crystal's doping limits, found this defect lower in the first supercell, with a formation energy at the valence-band top of 2.25 eV at a charge of −1 and 3.11 eV at −2, though perhaps on another site. So a stable charge or a level may be missing or wrong here."]}, "run_times": {"this_property": ["Our DFT code, r²SCAN single point (20 atoms, 20 k-points): 16 s on 4 vCPUs (AMD EPYC).", "Our DFT code, r²SCAN single point (20 atoms, 84 k-points): 13 s on 16 vCPUs (AMD EPYC).", "Our DFT code, r²SCAN single point with band energies, 3 runs (20 atoms, 20 k-points): from 10 s (bands at 41 k-points) to 18 s (bands at 59 k-points) on 16 vCPUs (AMD EPYC), summing to 44 s.", "Our DFT code, r²SCAN single point with band energies (20 atoms, 32 k-points, bands at 4 k-points): 24 s on 4 vCPUs (AMD EPYC).", "Our DFT code, HSE06 single point with band energies (20 atoms, 32 k-points, bands at 4 k-points): 4.3 min on 32 vCPUs (AMD EPYC).", "Our DFT code, r²SCAN DFPT Γ-point phonons, permittivity and Born charges with their ground state (20 atoms, 40 k-points, 240-point k-mesh for the density and further k-points of its own for the field's response): 8.1 min on 16 vCPUs (AMD EPYC).", "Our DFT code, r²SCAN DFPT Γ-point phonons with their ground state (20 atoms, 162 k-points): 3.9 min on 16 vCPUs (AMD EPYC).", "pydefect, finite-size charge corrections, 30 runs: 2 to 5 s each on 4 vCPUs (AMD EPYC), summing to 89 s.", "Its runs, timed or not, include those on the perfect crystal, and the semilocal search for the defect's structures."]}}